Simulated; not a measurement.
{"formula": "FeVF6", "space_group": "R-3", "property": "dielectric response", "method": {"name": "r²SCAN+U (U = 2.5 eV on Fe and 1 eV on V) finite displacements for the vibrations and the Born charges, by forces and Berry phases, and HSE06 perturbation theory for the electronic permittivity, at 0 K, in its magnetic order", "program": "dft", "known_error": "In our tests of this method on magnetic insulators in which HSE06 gave a value, most of them with a U, the electronic permittivity was typically 5% from the measured one (12 crystals, whose mean errors reached 10%), and the static one typically 7% (15, many measured at room temperature, whose mean errors reached 21%)."}, "notes": ["Perturbation theory here doesn't take r²SCAN with spin, so the electronic permittivity is HSE06's, on the same structure.", "The indices and the reflectance, at normal incidence, hold well below the gap and above the vibrations, and the polarisability is by Clausius and Mossotti's relation. A single permittivity is a mean over directions, and the single index and the reflectance follow from the mean electronic permittivity. The principal indices are listed lowest first, and the birefringence is their spread.", "Tensors have x along a and y in the plane of a and b, and a Born tensor is that of the atom at its site's listed position, with a row for each direction of the field.", "The listed frequencies are harmonic, at Γ and transverse, with each degenerate set given once. Stability away from Γ wasn't calculated.", "The remaining notes are on the crystal's structure and ground state.", "In our tests on five chlorides and bromides, the gap in r²SCAN with a U was up to 1.5 eV too narrow. We have tested no fluoride, whose gap may be several eV too narrow.", "r²SCAN+U can choose the wrong magnetic order, or give one to a crystal that really has none."], "caution": "Some of these results are doubtful; see the notes after them.", "values": {"static_permittivity": 7.49, "electronic_permittivity": 2.68, "ionic_permittivity": 4.82, "refractive_index": 1.64, "principal_refractive_indices": [1.628, 1.628, 1.652], "birefringence": 0.024, "reflectance_below_the_gap": 0.058, "electronic_polarisability_Å3_per_formula_unit": 8.57, "static_permittivity_tensor": [[7.22, 0, 0], [0, 7.22, 0], [0, 0, 8.04]], "electronic_permittivity_tensor": [[2.65, 0, 0], [0, 2.65, 0], [0, 0, 2.73]], "born_charges_e": [{"site": "Fe", "mean": 3.94, "tensor": [[3.89, 0.63, 0], [-0.63, 3.89, 0], [0, 0, 4.05]]}, {"site": "V", "mean": 3.51, "tensor": [[3.43, -0.36, 0], [0.36, 3.43, 0], [0, 0, 3.69]]}, {"site": "F", "mean": -1.24, "tensor": [[-1.5, -0.52, 0.74], [-0.43, -0.94, 0.41], [0.75, 0.46, -1.29]]}], "infrared_active_frequencies_cm-1": [165, 218, 222, 237, 398, 399, 495, 506], "permittivity_that_each_adds": [0.63, 0.25, 0.84, 1.09, 0.29, 0.03, 0.65, 1.04], "other_optical_frequencies_cm-1": [127, 220, 275, 301, 380, 601], "highest_polar_longitudinal_frequency_cm-1": 675}, "structure": {"cell": {"a": 5.078, "c": 13.459}, "sites": [["Fe", "3a", 0, 0, 0], ["V", "3b", 0, 0, 0.5], ["F", "18f", -0.0014, 0.3834, 0.75]], "relaxed_in": "r²SCAN+U (U = 2.5 eV on Fe and 1 eV on V)", "starting_structure": "a calculated one from the Alexandria database"}, "ground_state": {"method": "r²SCAN+U", "program": "dft", "energy_above_hull_meV_per_atom": 1, "magnetic_order": "ferrimagnetic"}, "notes_on_the_results": {"notes": ["Of the 4.82 that the ions add to the mean permittivity, 1.09 comes from the vibration at 237 cm⁻¹ (kinetic energy 48% F, 34% Fe and 18% V), 1.04 from that at 506 cm⁻¹ (79% F and 19% V) and 0.84 from that at 222 cm⁻¹ (71% F and 20% V). The lowest vibration that adds 0.1 or more is at 165 cm⁻¹ (94% F), and adds 0.63. The polar vibrations' mean frequency, weighted by what each adds and taken over inverse squares, is 256 cm⁻¹.", "The lowest optical vibration's kinetic energy is 100% F, and the highest one's 100% F.", "Where the gap without exact exchange is narrow or closed, as it is here, HSE06's electronic permittivity can be far off.", "The structure's symmetry forbids piezoelectricity.", "For comparison, the crystal was relaxed again and calculated wholly in PBEsol, with a U of 3.5 eV on Fe and 2.4 eV on V. Its volume there is 2.2% larger. Its gap on the k-mesh is then 0.88 eV. That gives a mean electronic permittivity of 4.12 and a static one of 9.55, with the lowest vibration at 109 cm⁻¹. That relaxation, and any run in PBEsol with phonons or Berry phases, count in this record's times, but not in its values."]}, "run_times": {"this_property": ["r²SCAN+U finite-difference Γ-point phonons with their ground state (8 atoms, 6×6×6 k-mesh, spin-polarised): 69 s on 16 vCPUs (AMD EPYC).", "r²SCAN+U single point with Berry-phase polarisation (8 atoms, 8×8×8 k-mesh, spin-polarised): 20 s on 4 vCPUs (AMD EPYC).", "r²SCAN+U single point with Berry-phase polarisation, 8 runs (8 atoms, 8×8×8 k-mesh, spin-polarised): 21 to 36 s each on 16 vCPUs (AMD EPYC), summing to 3.9 min.", "HSE06 single point (8 atoms, 98 k-points, spin-polarised): 67 s on 16 vCPUs (AMD EPYC).", "HSE06 DFPT permittivity and Born charges with their ground state (8 atoms, 98 k-points, further k-points of its own for the field's response, spin-polarised): 2.0 min on 16 vCPUs (AMD EPYC).", "PBEsol+U single point, 6 runs (8 atoms, spin-polarised): from 6 s (4×4×4 k-mesh, light settings) to 17 s (432 k-points) on 4 vCPUs (AMD EPYC), summing to 60 s.", "PBEsol+U search for the lowest filling of the orbitals, 2 runs (8 atoms, 3×3×3 k-mesh, spin-polarised, light settings): 2 to 16 s each on 4 vCPUs (AMD EPYC).", "PBEsol+U relaxation (8 atoms, 6×6×6 k-mesh, spin-polarised, 6 steps): 11 s on 16 vCPUs (AMD EPYC).", "PBEsol+U single point with band energies (8 atoms, 432 k-points, bands at 249 k-points, spin-polarised): 10 s on 16 vCPUs (AMD EPYC).", "PBEsol+U single point with band energies (8 atoms, 432 k-points, bands at 67 k-points, spin-polarised): 19 s on 4 vCPUs (AMD EPYC).", "PBEsol+U DFPT Γ-point phonons, permittivity and Born charges with their ground state (8 atoms, 6×6×6 k-mesh, further k-points of its own for the field's response, spin-polarised): 45 s on 16 vCPUs (AMD EPYC).", "Together these used 2.6 vCPU-hours."]}}